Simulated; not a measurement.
{"formula": "Zr4CoZn", "space_group": "P4/mcc", "property": "magnetic moments under pressure", "method": {"name": "r²SCAN, from cells of slightly less and more volume with the shape and atoms relaxed, at 0 K", "program": "dft", "known_error": "In our tests of r²SCAN on three strongly magnetic metals, the net moment's fall with pressure was within 12% of the measured one in two of them, but three times too small in YFe₂, and in 29 crystals whose d ln m/d ln V was 1 or more, another meta-GGA found no magnetic order in half, and typically differed by a factor of two in the rest."}, "notes": ["The remaining notes are on the crystal's structure and ground state.", "r²SCAN puts the magnetic metals Cr, Fe and Co too low in energy beside many of their compounds, so one that has been made can seem unstable, most of all where that element is among its competing phases."], "caution": "Some of these results are doubtful; see the notes after them.", "values": {"log_moment_slope_with_log_volume": 1.51, "hydrostatic_bulk_modulus_GPa": 105}, "structure": {"cell": {"a": 6.576, "c": 5.346}, "sites": [["Zr", "8m", 0.1498, 0.3248, 0], ["Co", "2a", 0, 0, 0.25], ["Zn", "2c", 0.5, 0.5, 0.25]], "relaxed_in": "r²SCAN", "starting_structure": "a calculated one from the Alexandria database"}, "ground_state": {"method": "r²SCAN", "program": "dft", "energy_above_hull_meV_per_atom": 46, "magnetic_order": "ferromagnetic", "kind_of_order_is_decided_in_this_method": false}, "notes_on_the_results": {"notes": ["With 2% less and more volume (steps of 0.02 in ln V), and the shape and atoms relaxed, in the same magnetic order, the pressure changes by +2.18 and −2.00 GPa, which is a bulk modulus of 105 GPa. Each 1% of volume changes a by 0.23% and c by 0.54%.", "The integral of the spin density's size, which is 0.15 μB per atom, changes by −3.10% when squeezed and by +2.94% when stretched, so d ln m/d ln V is 1.51. The net moment changes by −0.007 and +0.004 μB per formula unit.", "In this method a strain lowers the structure's energy, so it is mechanically unstable, and these results are for it with its symmetry kept.", "The remaining notes are on the crystal's structure and ground state.", "The magnetic order is undecided, since the lowest states are too close to rank with confidence. DFT often gives a metal weak moments that the real one lacks, so this one's may not be real."]}, "run_times": {"this_property": ["r²SCAN relaxation in a fixed cell, 7 runs (12 atoms, 384 k-points, spin-polarised): from 23 s (1 step) to 53 s (3 steps) on 16 vCPUs, summing to 4.5 min."]}}